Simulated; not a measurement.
{"formula": "TiNb2Pd", "space_group": "P4mm", "property": "Bader charges", "method": {"name": "r²SCAN, with Bader's analysis of the density", "program": "our DFT code", "known_error": "In our tests on over 100 crystals, our DFT code's and VASP's mean charges of an element differed by 0.01 e in the median, and by about 0.3 e at most, in perchlorates, where our DFT code's match a calculation with all the electrons."}, "notes": ["Sites are numbered by element in the order of the structure's list, and are given only where an element's atoms differ by 0.05 e or more.", "A Bader charge is not an oxidation state: in a salt it's usually smaller, and in an alloy it also counts how the atoms share the space.", "Our own script averages the atoms' charges, and gives any maximum of the density on a bond between two like atoms of a non-metal or metalloid to those atoms.", "Electrons between the atoms, as in an electride, count as an atom's unless the density has a maximum there."], "values": {"mean_charges_e": {"Ti": 1.08, "Nb": 0.1, "Pd": -1.29}, "charges_of_unlike_sites_e": {"Nb1": 0.45, "Nb2": -0.25}, "mean_basin_volumes_Å3": {"Ti": 11.4, "Nb": 17.5, "Pd": 21.1}}, "structure": {"cell": {"a": 3.263, "c": 6.34}, "sites": [["Ti", "1a", 0, 0, 0], ["Nb", "1a", 0, 0, 0.4898], ["Nb", "1b", 0.5, 0.5, 0.2459], ["Pd", "1b", 0.5, 0.5, 0.7535]], "relaxed_in": "r²SCAN", "starting_structure": "a calculated one from the Alexandria database"}, "ground_state": {"method": "r²SCAN", "program": "our DFT code", "energy_above_hull_meV_per_atom": 63, "magnetic_order": "none"}, "run_times": {"this_property": ["Our DFT code, r²SCAN single point with Bader charges (4 atoms, 3,150 k-points): 60 s on 4 vCPUs (Intel Xeon)."]}}